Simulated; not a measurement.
{"formula": "Sr2ScBi2", "space_group": "Ibam", "property": "band gap", "method": {"name": "HSE06, without phonons or spin–orbit coupling, but for the values that name the coupling", "program": "dft", "known_error": "We have no test on such magnets, and in our tests on 44 magnetic insulators of 3d metals HSE06 missed the measured gap by 0.7 eV on average."}, "notes": ["Whether the gap is direct is judged in the zone of the magnetic cell, which is twice as large as the crystal's primitive cell and folds its bands.", "That is with the moments along c, and is only an estimate, since a magnet's band edges may be other states in the two methods.", "The remaining notes are on the crystal's structure and ground state.", "r²SCAN+rVV10 can choose the wrong magnetic order, or give one to a crystal that really has none."], "values": {"band_gap_eV": 0.52, "gap_type": "indirect", "least_direct_gap_eV": 0.84, "band_gap_with_spin_orbit_eV": 0.53, "sizes_of_the_largest_moments_within_atomic_spheres_μB": {"Sc": 0.57}}, "structure": {"cell": {"a": 7.643, "b": 13.95, "c": 6.801}, "sites": [["Sr", "8j", 0.1767, 0.3546, 0], ["Sc", "4a", 0, 0, 0.25], ["Bi", "8j", 0.2351, 0.1151, 0]], "relaxed_in": "r²SCAN+rVV10", "starting_structure": "a calculated one from the Alexandria database"}, "ground_state": {"method": "r²SCAN+rVV10", "program": "dft", "energy_above_hull_meV_per_atom": 62, "band_gap_eV": 0.25, "band_gap_with_spin_orbit_eV": 0.25, "magnetic_order": "antiferromagnetic"}, "notes_on_the_results": {"notes": ["The gap with spin–orbit coupling is HSE06's, plus the 0.01 eV that the coupling adds to the gap in r²SCAN+rVV10 on this structure.", "The coupling changes the ground state's gap by at most a third, and on average narrows its direct gaps by under a third of the least one, so the bands are taken not to be inverted by it."]}, "run_times": {"this_property": ["HSE06 single point with band energies, 3 runs (20 atoms, 12 k-points, spin-polarised): from 53 s (bands at 11 k-points) to 68 s (bands at 12 k-points) on 32 vCPUs (AMD EPYC), summing to 3.0 min."]}}